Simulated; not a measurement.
{"material": "K₀.₅Ag₀.₅TaO₃/NaNbO₃ on K₀.₅Ag₀.₅TaO₃(001)", "family": "junctions of perovskite oxides", "design": {"substrate": "K0.5Ag0.5TaO3", "face": "001", "first": "K0.5Ag0.5TaO3", "second": "NaNbO3"}, "junction": "K₀.₅Ag₀.₅TaO₃/NaNbO₃ on K₀.₅Ag₀.₅TaO₃(001)", "structure": "perovskite", "substrate": "K₀.₅Ag₀.₅TaO₃", "face": "(001)", "method": {"program": "dft", "version": "0.2.0 for most permittivities and relaxations of superlattices", "settings": "PAW at 520 eV. Each layer is relaxed in r²SCAN as a strained bulk crystal. Its band edges are those of a dielectric-dependent hybrid, which is PBE0 with its share of exact exchange set once to the inverse of the layer's electronic permittivity in r²SCAN. r²SCAN adds the shifts from a finer k-mesh and from spin–orbit coupling. The potentials at the atoms of an r²SCAN superlattice line up the two layers, whose middles are held while the interfaces relax, and the barriers are the mean of its two interfaces'."}, "check_against_measurements": {"summary": "The barrier for holes was compared with five measured junctions (Schafranek et al., 2011; Treske et al., 2015; Baniecki et al., 2017; Kim et al., 2019; Hoffmann et al., 2026), which are too few for a verdict. Two of the five are photoemission values that their authors think 0.3 and 0.4 eV too small, and two more junctions were left out since laboratories disagree. Its mean error was 0.58 eV in a value, more than the measured values' mean size of 0.34 eV, and 0.43 eV in a change between two junctions, which beats predicting no change (0.73 eV) only through one of the five. Two barriers calculated as 1.1 eV were measured as 0.16 and 0.30 eV, and one calculated as −0.54 eV as 0.15 eV. HSE06, which hadn't been chosen beforehand, did better on the same five, with 0.37 eV in a value and 0.16 eV in a change. The barrier for electrons did worse than predicting no change, with a mean error of 1.2 eV on six junctions, whose values were derived from valence offsets and gaps, or from tunnelling fits that their authors call underestimates (Kim et al., 2017 and 2019; Cho et al., 2021). Alloys and the gaps are unchecked.", "properties": {"barrier for holes": {"bar": "missed, with too few cases, an error in a change of 0.43 eV, against a bar of 0.35 and 0.73 for predicting no change, and an error in a value of 0.58 eV, against a bar of 0.17", "least_change_taken_as_resolved": "0.75 eV"}}, "failed": {"barrier for electrons": "an error in a change of 0.83 eV, against a bar of 0.13 and 0.27 for predicting no change"}}, "warnings": "An alloy is one small ordered cell, the interfaces are undoped, and the atoms don't vibrate. Whether a layer could be grown, or would relax its strain, separate or take another structure, is untested. Each bulk layer keeps a centre of inversion, so a ferroelectric is calculated unpolarised. The superlattice's free planes can polarise. In five junctions with a titanate, barring their moves in the plane changed the r²SCAN line-up by up to 0.05 eV. Relaxed in the DFT code's r²SCAN, eleven alloys' lattice constants lay from 0.1% below to 0.8% above the interpolated ones, so an alloy's strains can be out by that much. Two B cations in equal amounts are in rock-salt order, whose gap may be far from a random alloy's. The layers share an AO plane at one interface and a BO₂ plane at the other, and the barriers are the mean of the two. Those planes leave no charge even where the cations' valences differ, so any electron gas is left out.", "definitions": "The barrier for electrons is the second layer's conduction edge less the first's, and that for holes is the first's valence edge less the second's. Of the four methods, the last is the result, and the only one that the check against measurements speaks of. The substrate only sets the lattice in the plane. Strain is positive under tension, against a lattice that in an alloy is interpolated linearly between calculated ones.", "barriers_from_the_first_layer_into_the_second_eV": {"r²SCAN": {"electrons": -0.494, "holes": 0.176}, "HSE06": {"electrons": -0.55, "holes": 0.159}, "dielectric-dependent hybrid": {"electrons": -0.563, "holes": 0.111}, "that hybrid with spin–orbit coupling": {"electrons": -0.436, "holes": 0.12}}, "calculated_alignment": "staggered (type II)", "layers": [{"material": "K₀.₅Ag₀.₅TaO₃", "is_an_ordered_model_of_an_alloy": true, "strains_along_the_cell_vectors_in_the_plane_percent": [0.0, 0.0], "principal_strains_in_the_plane_percent": [0.0, 0.0], "strain_along_the_growth_percent": 0.54, "mean_bonds_A": {"Ta–O": 1.983}, "mean_B_O_B_angles_degrees": {"in the plane": 179.8, "across the plane": 179.8}, "electronic_permittivity_r2scan": 5.31, "share_of_exact_exchange": 0.188, "orbitals_of_the_edges_r2scan": {"valence": {"O 2p": 0.82, "Ag 4d": 0.178}, "conduction": {"Ta 5d": 1.0}}, "gap_eV": {"r²SCAN": 2.558, "HSE06": 3.53, "dielectric-dependent hybrid": 3.735, "that hybrid with spin–orbit coupling": 3.584}, "structure_before_relaxing_A": {"symbols": ["O", "O", "O", "O", "O", "O", "O", "O", "O", "O", "O", "O", "Ta", "Ta", "Ta", "Ta", "K", "Ag", "K", "Ag"], "cell": [[5.598, 0.0, 0.0], [0.0, 5.598, 0.0], [0.0, 0.0, 7.917]], "positions": [[1.25955, 1.53945, -0.197919], [4.05855, 1.25955, 0.197919], [1.53945, 4.33845, -0.197919], [4.33845, 4.05855, 0.197919], [0.279908, 0.0, 1.97925], [2.519092, 2.799, 1.97925], [1.25955, 1.53945, 4.156419], [4.05855, 1.25955, 3.760581], [1.53945, 4.33845, 4.156419], [4.33845, 4.05855, 3.760581], [-0.279908, 0.0, 5.93775], [3.078908, 2.799, 5.93775], [0.0, 0.0, 0.0], [2.799, 2.799, 0.0], [0.0, 0.0, 3.9585], [2.799, 2.799, 3.9585], [2.799, 0.0, 1.97925], [0.0, 2.799, 1.97925], [2.799, 0.0, 5.93775], [0.0, 2.799, 5.93775]]}, "structure_after_relaxing_A": {"symbols": ["O", "O", "O", "O", "O", "O", "O", "O", "O", "O", "O", "O", "Ta", "Ta", "Ta", "Ta", "K", "Ag", "K", "Ag"], "cell": [[5.598, 0.0, 0.0], [0.0, 5.598, 0.0], [0.0, 0.0, 7.959881]], "positions": [[1.400765, 1.398228, 7.957234], [4.196732, 1.397726, -3.3e-05], [1.401268, 4.200274, 7.959914], [4.197235, 4.199772, 0.002647], [0.00146, 0.002152, 1.98997], [2.796919, 2.797313, 1.98997], [1.400765, 1.398228, 3.982587], [4.196732, 1.397726, 3.979973], [1.401268, 4.200274, 3.979908], [4.197235, 4.199772, 3.977294], [5.59654, -0.002152, 5.969911], [2.801081, 2.800687, 5.969911], [-0.0, -0.0, -0.0], [2.799, 2.799, 0.0], [-0.0, -0.0, 3.979941], [2.799, 2.799, 3.979941], [2.79897, -4.2e-05, 1.98997], [1.6e-05, 2.798903, 1.98997], [2.79903, 4.2e-05, 5.969911], [-1.6e-05, 2.799097, 5.969911]]}}, {"material": "NaNbO₃", "is_an_ordered_model_of_an_alloy": false, "strains_along_the_cell_vectors_in_the_plane_percent": [1.93, 1.93], "principal_strains_in_the_plane_percent": [1.93, 1.93], "strain_along_the_growth_percent": -0.48, "mean_bonds_A": {"Nb–O": 1.994}, "mean_B_O_B_angles_degrees": {"in the plane": 162.1, "across the plane": 156.3}, "electronic_permittivity_r2scan": 5.6, "share_of_exact_exchange": 0.179, "orbitals_of_the_edges_r2scan": {"valence": {"O 2p": 0.998}, "conduction": {"O 2p": 0.005, "Nb 4d": 0.995}}, "gap_eV": {"r²SCAN": 2.24, "HSE06": 3.139, "dielectric-dependent hybrid": 3.283, "that hybrid with spin–orbit coupling": 3.269}, "structure_before_relaxing_A": {"symbols": ["O", "O", "O", "O", "O", "O", "O", "O", "O", "O", "O", "O", "Nb", "Nb", "Nb", "Nb", "Na", "Na", "Na", "Na"], "cell": [[5.598, 0.0, 0.0], [0.0, 5.598, 0.0], [0.0, 0.0, 7.67842]], "positions": [[1.25955, 1.53945, -0.191957], [4.05855, 1.25955, 0.191957], [1.53945, 4.33845, -0.191957], [4.33845, 4.05855, 0.191957], [0.279905, 0.0, 1.919605], [2.519095, 2.799, 1.919605], [1.25955, 1.53945, 4.031167], [4.05855, 1.25955, 3.647253], [1.53945, 4.33845, 4.031167], [4.33845, 4.05855, 3.647253], [-0.279905, 0.0, 5.758815], [3.078905, 2.799, 5.758815], [0.0, 0.0, 0.0], [2.799, 2.799, 0.0], [0.0, 0.0, 3.83921], [2.799, 2.799, 3.83921], [2.799, 0.0, 1.919605], [0.0, 2.799, 1.919605], [2.799, 0.0, 5.758815], [0.0, 2.799, 5.758815]]}, "structure_after_relaxing_A": {"symbols": ["O", "O", "O", "O", "O", "O", "O", "O", "O", "O", "O", "O", "Nb", "Nb", "Nb", "Nb", "Na", "Na", "Na", "Na"], "cell": [[5.598, 0.0, 0.0], [0.0, 5.598, 0.0], [0.0, 0.0, 7.729401]], "positions": [[1.30689, 1.490899, 7.44571], [4.10589, 1.308101, 0.283691], [1.49211, 4.289899, 7.44571], [4.29111, 4.107101, 0.283691], [0.403557, 0.040137, 1.93235], [2.395443, 2.839137, 1.93235], [1.30689, 1.490899, 4.148392], [4.10589, 1.308101, 3.581009], [1.49211, 4.289899, 4.148392], [4.29111, 4.107101, 3.581009], [5.194443, -0.040137, 5.797051], [3.202557, 2.758863, 5.797051], [0.0, -0.0, 0.0], [2.799, 2.799, 0.0], [0.0, 0.0, 3.864701], [2.799, 2.799, 3.864701], [2.84171, -0.076319, 1.93235], [-0.04271, 2.722681, 1.93235], [2.75629, 0.076319, 5.797051], [0.04271, 2.875319, 5.797051]]}}], "superlattice": {"thicknesses_A": {"K₀.₅Ag₀.₅TaO₃": 21.9, "NaNbO₃": 25.1}, "atoms_held": [1, 3, 6, 8, 11, 14, 17, 20, 23, 26, 29, 31, 34, 36, 39, 42, 45, 48, 51, 53, 56, 59, 63, 66, 70, 73, 76, 79, 82, 85, 89, 92, 95, 98, 102, 105, 108, 111, 115, 118], "structure_before_relaxing_A": {"symbols": ["O", "O", "O", "O", "O", "O", "O", "O", "O", "O", "O", "O", "O", "O", "O", "O", "O", "O", "O", "O", "O", "O", "O", "O", "O", "O", "O", "O", "O", "O", "O", "O", "O", "Ta", "Ta", "Ta", "Ta", "Ta", "Ta", "Ta", "Ta", "Ta", "Ta", "Ta", "K", "K", "K", "Ag", "Ag", "Ag", "K", "K", "Ag", "Ag", "Ag", "O", "O", "O", "O", "O", "O", "O", "O", "O", "O", "O", "O", "O", "O", "O", "O", "O", "O", "O", "O", "O", "O", "O", "O", "O", "O", "O", "O", "O", "O", "O", "O", "O", "O", "O", "O", "O", "O", "O", "Nb", "Nb", "Nb", "Nb", "Nb", "Nb", "Nb", "Nb", "Nb", "Nb", "Nb", "Nb", "Nb", "Na", "Na", "Na", "Na", "Na", "Na", "Na", "Na", "Na", "Na", "Na", "Na", "Na"], "cell": [[5.598, 0.0, 0.0], [0.0, 5.598, 0.0], [0.0, 0.0, 47.010226]], "positions": [[1.400765, 1.398228, 47.007579], [1.400765, 1.398228, 7.957234], [1.400765, 1.398228, 15.917115], [4.196732, 1.397726, 7.959848], [4.196732, 1.397726, 15.919729], [1.401268, 4.200274, 3.3e-05], [1.401268, 4.200274, 7.959914], [1.401268, 4.200274, 15.919795], [4.197235, 4.199772, 7.962528], [4.197235, 4.199772, 15.922409], [0.00146, 0.002152, 1.98997], [0.00146, 0.002152, 9.949851], [0.00146, 0.002152, 17.909732], [2.796919, 2.797313, 1.98997], [2.796919, 2.797313, 9.949851], [2.796919, 2.797313, 17.909732], [1.400765, 1.398228, 3.982587], [1.400765, 1.398228, 11.942468], [1.400765, 1.398228, 19.902349], [4.196732, 1.397726, 3.979973], [4.196732, 1.397726, 11.939854], [4.196732, 1.397726, 19.899735], [1.401268, 4.200274, 3.979908], [1.401268, 4.200274, 11.939789], [1.401268, 4.200274, 19.89967], [4.197235, 4.199772, 3.977294], [4.197235, 4.199772, 11.937175], [4.197235, 4.199772, 19.897056], [5.59654, 5.595848, 5.969911], [5.59654, 5.595848, 13.929792], [2.801081, 2.800687, 5.969911], [2.801081, 2.800687, 13.929792], [2.801081, 2.800687, 21.889673], [-0.0, -0.0, -0.0], [-0.0, -0.0, 7.959881], [-0.0, -0.0, 15.919762], [2.799, 2.799, 7.959881], [2.799, 2.799, 15.919762], [-0.0, -0.0, 3.979941], [-0.0, -0.0, 11.939822], [-0.0, -0.0, 19.899703], [2.799, 2.799, 3.979941], [2.799, 2.799, 11.939822], [2.799, 2.799, 19.899703], [2.79897, 5.597958, 1.98997], [2.79897, 5.597958, 9.949851], [2.79897, 5.597958, 17.909732], [1.6e-05, 2.798903, 1.98997], [1.6e-05, 2.798903, 9.949851], [1.6e-05, 2.798903, 17.909732], [2.79903, 4.2e-05, 5.969911], [2.79903, 4.2e-05, 13.929792], [5.597984, 2.799097, 5.969911], [5.597984, 2.799097, 13.929792], [5.597984, 2.799097, 21.889673], [1.30689, 1.490899, 23.538332], [1.30689, 1.490899, 31.267733], [1.30689, 1.490899, 38.997134], [4.10589, 1.308101, 24.105714], [4.10589, 1.308101, 31.835115], [4.10589, 1.308101, 39.564516], [4.10589, 1.308101, 0.283691], [1.49211, 4.289899, 23.538332], [1.49211, 4.289899, 31.267733], [1.49211, 4.289899, 38.997134], [4.29111, 4.107101, 24.105714], [4.29111, 4.107101, 31.835115], [4.29111, 4.107101, 39.564516], [4.29111, 4.107101, 0.283691], [0.403557, 0.040137, 25.754373], [0.403557, 0.040137, 33.483774], [0.403557, 0.040137, 41.213175], [2.395443, 2.839137, 25.754373], [2.395443, 2.839137, 33.483774], [2.395443, 2.839137, 41.213175], [1.30689, 1.490899, 27.970415], [1.30689, 1.490899, 35.699816], [1.30689, 1.490899, 43.429217], [4.10589, 1.308101, 27.403032], [4.10589, 1.308101, 35.132433], [4.10589, 1.308101, 42.861834], [1.49211, 4.289899, 27.970415], [1.49211, 4.289899, 35.699816], [1.49211, 4.289899, 43.429217], [4.29111, 4.107101, 27.403032], [4.29111, 4.107101, 35.132433], [4.29111, 4.107101, 42.861834], [5.194443, 5.557863, 21.889673], [5.194443, 5.557863, 29.619074], [5.194443, 5.557863, 37.348475], [5.194443, 5.557863, 45.077876], [3.202557, 2.758863, 29.619074], [3.202557, 2.758863, 37.348475], [3.202557, 2.758863, 45.077876], [-0.0, -0.0, 23.822023], [-0.0, -0.0, 31.551424], [-0.0, -0.0, 39.280825], [2.799, 2.799, 23.822023], [2.799, 2.799, 31.551424], [2.799, 2.799, 39.280825], [2.799, 2.799, -0.0], [-0.0, -0.0, 27.686724], [-0.0, -0.0, 35.416125], [-0.0, -0.0, 43.145526], [2.799, 2.799, 27.686724], [2.799, 2.799, 35.416125], [2.799, 2.799, 43.145526], [2.84171, 5.521681, 25.754373], [2.84171, 5.521681, 33.483774], [2.84171, 5.521681, 41.213175], [5.55529, 2.722681, 25.754373], [5.55529, 2.722681, 33.483774], [5.55529, 2.722681, 41.213175], [2.75629, 0.076319, 21.889673], [2.75629, 0.076319, 29.619074], [2.75629, 0.076319, 37.348475], [2.75629, 0.076319, 45.077876], [0.04271, 2.875319, 29.619074], [0.04271, 2.875319, 37.348475], [0.04271, 2.875319, 45.077876]]}, "structure_after_relaxing_A": {"symbols": ["O", "O", "O", "O", "O", "O", "O", "O", "O", "O", "O", "O", "O", "O", "O", "O", "O", "O", "O", "O", "O", "O", "O", "O", "O", "O", "O", "O", "O", "O", "O", "O", "O", "Ta", "Ta", "Ta", "Ta", "Ta", "Ta", "Ta", "Ta", "Ta", "Ta", "Ta", "K", "K", "K", "Ag", "Ag", "Ag", "K", "K", "Ag", "Ag", "Ag", "O", "O", "O", "O", "O", "O", "O", "O", "O", "O", "O", "O", "O", "O", "O", "O", "O", "O", "O", "O", "O", "O", "O", "O", "O", "O", "O", "O", "O", "O", "O", "O", "O", "O", "O", "O", "O", "O", "O", "Nb", "Nb", "Nb", "Nb", "Nb", "Nb", "Nb", "Nb", "Nb", "Nb", "Nb", "Nb", "Nb", "Na", "Na", "Na", "Na", "Na", "Na", "Na", "Na", "Na", "Na", "Na", "Na", "Na"], "cell": [[5.598, 0.0, 0.0], [0.0, 5.598, 0.0], [0.0, 0.0, 47.010226]], "positions": [[1.316782, 1.466902, 46.799354], [1.400765, 1.398228, 7.957234], [1.380737, 1.41898, 15.854855], [4.196732, 1.397726, 7.959848], [4.179278, 1.391431, 15.939352], [1.549202, 4.295815, 46.863958], [1.401268, 4.200274, 7.959914], [1.414528, 4.222573, 15.907219], [4.197235, 4.199772, 7.962528], [4.206005, 4.1917, 15.977788], [0.10974, 0.065876, 1.992787], [0.00146, 0.002152, 9.949851], [0.089925, 0.093809, 17.913644], [2.622831, 2.755654, 1.996408], [2.796919, 2.797313, 9.949851], [2.663239, 2.756504, 17.916799], [1.376206, 1.417843, 4.071799], [1.400765, 1.398228, 11.942468], [1.314062, 1.493276, 20.079413], [4.171743, 1.385007, 3.94601], [4.196732, 1.397726, 11.939854], [4.082386, 1.259997, 19.870633], [1.406444, 4.217889, 4.016844], [1.401268, 4.200274, 11.939789], [1.560179, 4.336096, 20.011321], [4.200691, 4.190334, 3.903992], [4.197235, 4.199772, 11.937175], [4.353644, 4.050696, 19.681586], [5.562695, 5.579865, 5.97109], [5.59654, 5.595848, 13.929792], [2.834408, 2.81334, 5.970166], [2.801081, 2.800687, 13.929792], [3.078526, 2.909231, 21.859305], [0.009336, 0.074813, 0.004276], [0.0, 0.0, 7.959881], [0.015612, 5.577497, 15.924139], [2.799, 2.799, 7.959881], [2.79832, 2.772175, 15.921887], [0.026474, 0.006745, 3.982801], [0.0, 0.0, 11.939822], [0.006773, 5.515689, 19.902309], [2.814243, 2.798933, 3.981901], [2.799, 2.799, 11.939822], [2.809335, 2.727126, 19.904016], [2.812569, 0.002052, 2.001317], [2.79897, 5.597958, 9.949851], [2.812665, 5.559892, 17.900975], [0.044569, 2.812451, 2.015569], [1.6e-05, 2.798903, 9.949851], [0.003851, 2.744573, 17.899639], [2.805107, 0.000664, 5.973517], [2.79903, 4.2e-05, 13.929792], [0.004404, 2.804194, 5.975264], [5.597984, 2.799097, 13.929792], [5.552094, 2.745514, 21.826521], [1.206388, 1.621301, 23.537923], [1.30689, 1.490899, 31.267733], [1.233493, 1.536584, 38.983323], [3.988769, 1.221348, 23.986205], [4.10589, 1.308101, 31.835115], [4.037725, 1.224241, 39.551034], [4.084851, 1.243865, 0.043532], [1.63366, 4.44542, 23.671737], [1.49211, 4.289899, 31.267733], [1.563025, 4.332919, 39.019882], [4.405196, 4.033716, 24.109558], [4.29111, 4.107101, 31.835115], [4.355154, 4.026241, 39.571551], [4.380856, 4.012353, 0.239948], [0.344654, 0.139976, 25.745928], [0.403557, 0.040137, 33.483774], [0.380613, 0.11833, 41.212774], [2.440217, 2.806989, 25.74529], [2.395443, 2.839137, 33.483774], [2.421508, 2.821319, 41.213302], [1.187287, 1.579402, 27.97905], [1.30689, 1.490899, 35.699816], [1.223083, 1.600306, 43.445257], [3.999644, 1.198192, 27.437898], [4.10589, 1.308101, 35.132433], [4.012081, 1.228612, 42.950069], [1.59588, 4.375017, 27.922144], [1.49211, 4.289899, 35.699816], [1.612799, 4.409175, 43.336331], [4.378506, 4.003306, 27.391637], [4.29111, 4.107101, 35.132433], [4.411266, 4.02757, 42.846261], [5.338144, 5.489129, 21.858735], [5.206606, 5.500901, 29.616191], [5.194443, 5.557863, 37.348475], [5.306635, 5.448335, 45.082715], [3.188262, 2.731712, 29.61256], [3.202557, 2.758863, 37.348475], [3.126979, 2.87022, 45.075254], [0.037144, 5.419933, 23.820318], [0.0, 0.0, 31.551424], [5.579868, 0.15319, 39.276172], [2.769943, 2.640984, 23.806492], [2.799, 2.799, 31.551424], [2.829152, 2.944556, 39.281126], [2.845789, 2.873724, 0.011483], [5.569007, 0.177169, 27.690455], [0.0, 0.0, 35.416125], [0.030825, 5.423607, 43.132538], [2.83415, 2.967496, 27.681105], [2.799, 2.799, 35.416125], [2.760571, 2.637234, 43.147475], [2.804744, 5.497463, 25.714136], [2.84171, 5.521681, 33.483774], [2.820907, 5.476559, 41.248899], [0.002728, 2.666675, 25.721123], [5.55529, 2.722681, 33.483774], [5.582632, 2.657256, 41.235611], [2.851852, 5.478195, 21.836374], [2.754148, 0.191213, 29.609515], [2.75629, 0.076319, 37.348475], [2.828825, 0.002021, 45.097818], [0.044881, 2.995289, 29.623412], [0.04271, 2.875319, 37.348475], [5.586391, 2.845741, 45.154344]]}}, "run_times": ["r²SCAN relaxation of a strained layer in the DFT code, 4 runs (20 atoms): 35 to 91 s each on 16 vCPUs (AMD EPYC, Intel Xeon).", "r²SCAN bands and permittivity of a strained layer in the DFT code, 2 runs (20 atoms): 124 to 146 s each on 16 vCPUs (Intel Xeon).", "r²SCAN, HSE06, dielectric-dependent hybrid and spin–orbit levels of a strained layer in the DFT code, 2 runs (20 atoms): 121 to 146 s each on 16 vCPUs (AMD EPYC, Intel Xeon).", "r²SCAN relaxation of the superlattice (120 atoms): 557 s on 16 vCPUs (Intel Xeon).", "r²SCAN relaxation of the superlattice (120 atoms): 166 s on 16 vCPUs (Intel Xeon)."]}